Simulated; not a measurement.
{"formula": "KCuC2", "space_group": "P4_2/mmc", "property": "spin–orbit splittings at the band edges", "method": {"name": "r²SCAN with spin–orbit coupling", "program": "dft", "known_error": "In our tests on 11 semiconductors with no atom heavier than tellurium, r²SCAN's split-off energies were typically 5% under the measured ones (in Carrier and Wei, arXiv:cond-mat/0403409), while its gaps are usually too narrow, and its spin splittings have had only one test against measurement (Sakano et al., arXiv:1205.3005)."}, "notes": ["The bands, and so the gap, were made self-consistent with spin–orbit coupling, with no atom moved.", "The crystal has an inversion, which with time reversal keeps every level twofold, so no band's spins are split.", "The remaining notes are on the crystal's structure and ground state.", "In an intermetallic compound, boride, carbide or silicide of a transition metal, the gap in r²SCAN can be too wide as well as too narrow."], "structure": {"cell": {"a": 4.879, "c": 7.565}, "sites": [["K", "2e", 0, 0, 0.25], ["Cu", "2b", 0.5, 0.5, 0], ["C", "4k", 0.1276, 0.5, 0.5]], "relaxed_in": "r²SCAN", "starting_structure": "a measured one from the Crystallography Open Database"}, "values": {"r²SCAN_gap_without_the_coupling_eV": 2.0, "r²SCAN_gap_with_the_coupling_eV": 1.97, "valence_top_at": "M", "conduction_bottom_at": "M", "valence_spin_splitting_meV": 0, "valence_spin_splitting_coefficient_α_eV_Å": 0, "conduction_spin_splitting_meV": 0, "conduction_spin_splitting_coefficient_α_eV_Å": 0}, "ground_state": {"method": "r²SCAN", "program": "dft", "energy_above_hull_meV_per_atom": 261, "magnetic_order": "none"}, "notes_on_the_results": {"notes": ["Without the coupling, the conduction edge at M has three levels within 119 meV. With it, the second pair of levels there lies 120 meV higher than the first, and the third 126 meV higher. The closest fit to one threefold level has a split-off energy of 10 meV. That doesn't count as a value, since unrelated levels can fit so small an energy by chance.", "Without the coupling, the valence edge isn't a threefold level that lies clear of the other bands, so it gets no split-off energy."]}, "run_times": {"this_property": ["r²SCAN+SOC single point with band energies (8 atoms, 75 k-points, with a search for the band edges over many further k-points): 7 s on 16 vCPUs (AMD EPYC)."]}}